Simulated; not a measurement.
{"formula": "Nd10S19", "space_group": "P4_2/n", "property": "refractive index and optical absorption", "method": {"name": "r²SCAN by independent particles, moved to HSE06's gap, without excitons, local fields, phonons or spin–orbit coupling", "program": "our DFT code", "known_error": "We have no test with 4f electrons held in the core, and in our tests on 54 other crystals with direct gaps over 1.2 eV, it missed the refractive index measured below the gap by 3% on average."}, "notes": ["Local fields, which are strong in a molecule or a molecular ion, would lower the index most along its bonds, and can halve the birefringence. The 4f electrons of Nd are held in the core, so every transition from or to them is missing, and the real crystal can absorb light below these onsets.", "The onsets share the error of HSE06's gap. In our tests on six semiconductors with 4f electrons in the core, HSE06's gap was narrower than the measured one, mostly an edge of absorption, by 0.35 eV on average and by up to 0.6.", "The remaining notes are on the crystal's structure and ground state.", "Nd is calculated as trivalent, with its 4f electrons held in the core, so their moment and levels are left out. Its PAW file is pslibrary's, regenerated with an added f projector that was set by agreement with VASP."], "caution": "Some of these results are doubtful; see the notes after them.", "values": {"refractive_index_at_long_wavelengths": 2.76, "electronic_permittivity": 7.62, "refractive_index_at_589_nm": 3.05, "refractive_index_at_589_nm_by_polarisation": {"across c": 3.15, "along c": 2.84}, "birefringence_at_long_wavelengths": 0.193, "birefringence_at_589_nm": 0.302, "abbe_number": null, "onset_of_direct_absorption_at_1_per_μm_eV": 2.34, "onset_above_band_gap_eV": 1.15, "onset_of_direct_absorption_at_10_per_μm_eV": 2.75, "direct_absorption_at_589_nm_per_μm": 0.19, "efficiency_of_an_ideal_solar_cell_0.5_μm_thick_by_direct_absorption_percent": 8.2}, "structure": {"origin_choice": 2, "cell": {"a": 8.967, "c": 16.221}, "sites": [["Nd", "4e", 0.75, 0.25, 0.1142], ["Nd", "8g", 0.0408, 0.1517, 0.3774], ["Nd", "8g", 0.0557, 0.1455, 0.8973], ["S", "2a", 0.25, 0.25, 0.25], ["S", "4e", 0.75, 0.25, 0.4342], ["S", "8g", 0.0298, 0.6978, 0.2509], ["S", "8g", 0.049, 0.1517, 0.0737], ["S", "8g", 0.0532, 0.1482, 0.5619], ["S", "8g", 0.0779, 0.612, 0.7501]], "relaxed_in": "r²SCAN", "starting_structure": "a calculated one from the Materials Project"}, "ground_state": {"method": "r²SCAN", "program": "our DFT code", "energy_above_hull_meV_per_atom": 0, "magnetic_order_without_4f_moments": "none"}, "notes_on_the_results": {"notes": ["Every transition is moved up by 0.44 eV, which makes the least direct gap 1.19 eV, as in HSE06. That is also its band gap.", "The transition across r²SCAN's least direct gap, at Γ, is forbidden or nearly so: its Kane energy 2|p|²/m is under 0.01 eV. The first transition at that point whose mean Kane energy is 1 eV or more lies 1.53 eV higher.", "Direct absorption that is under 1 per μm, but can still matter in a thick piece, begins at the least direct gap of 1.19 eV.", "The polarisations' onsets lie close together: their spread, from where one reaches 1 per μm to where all do, is 0.03 eV.", "Up to 8 eV, the mean ε₂, smoothed by 0.1 eV, has a peak of 11 at 5.6 eV.", "Light of 589 nm lies above the direct gap, so the index there is the real part of a complex one, which we haven't tested and which can change fast with the wavelength. The mean index rises by 0.3326 from 656 to 486 nm, for an Abbe number of 6.2, which doesn't count, since the crystal absorbs at or near those wavelengths.", "Sunlight (AM1.5G) offers 40.6 mA/cm² above the band gap of 1.19 eV, of which a film 500 nm thick on a mirror, with no reflection at its front, absorbs 10.4. With only the radiative loss of a perfect absorber with that gap, a film's efficiency would be 8.2%.", "The remaining notes are on the crystal's structure and ground state.", "At its size, the gap in r²SCAN is typically 20 to 40% too narrow, by our tests, and can be under half the real one."]}, "run_times": {"this_property": ["Our DFT code, HSE06 single point with band energies (58 atoms, 4 k-points, bands at 2 k-points): 6.1 min on 32 vCPUs (Intel Xeon).", "Our DFT code, r²SCAN single point with independent-particle optics (58 atoms, 36 k-points, 18-point k-mesh for the optics, 566 bands, k·p interpolation between the k-points): 1.8 min on 16 vCPUs (AMD EPYC).", "Our DFT code, r²SCAN single point with independent-particle optics (58 atoms, 36 k-points, 1 k-point for the optics, 182 empty bands): 35 s on 16 vCPUs (AMD EPYC).", "Together these used 3.9 vCPU-hours."]}}